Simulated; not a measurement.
{"formula": "Zr3N4", "space_group": "R-3m", "property": "relaxed structure and formation energy", "method": {"name": "r²SCAN", "program": "dft", "known_error": "On compounds other than oxides and halides in our tests, it missed measured formation enthalpies by 0.06 eV per atom and volumes by 1.6% on average. Its competing phases and elements may have used any of our builds. Put on one zero, their energies agreed within 0.13 meV per atom in nine of ten, but about one magnetic run in fifty ended in another state."}, "notes": ["A learned potential took the relaxation's first steps, and DFT finished it. No distortion of lower symmetry was looked for, except any that an order of spins or orbitals brings, so the crystal may be unstable against one.", "The hull is built from a list of measured and predicted phases of these elements, in the same method. Most of those were relaxed by a learned potential and then loosely by DFT, which in a few left the potential's cell as it was.", "In our tests the cohesive energies of 22 transition metals missed by 0.4 eV per atom on average, and a compound carries its elements' errors in proportion.", "A label such as Zr1 counts that element's sites, in the structure's order.", "The formation energy is relative to ω-Zr (lower in r²SCAN than its usual form) and N₂ molecules.", "The relaxed crystal is itself among the listed phases, one from the Materials Project.", "The gap in r²SCAN is typically 20 to 30% too narrow, by our tests."], "values": {"formation_energy_eV_per_atom": -1.755, "energy_above_hull_meV_per_atom": 51, "cohesive_energy_eV_per_atom": 6.93, "band_gap_eV": 1.38, "gap_is_direct": false, "least_direct_gap_eV": 1.49, "density_g_per_cm3": 6.35, "volume_Å3_per_atom": 12.32, "magnetic_order": "none", "dimensions_of_bonding": 3, "is_polar": false, "nearest_neighbours_Å": {"Zr–N": 2.05}, "neighbours": {"Zr1": "6 N at 2.29 Å and 12 Zr (6 at 3.43 and 6 at 3.45 Å) [ZrN₆ octahedron, angles 83 to 97°]", "Zr2": "7 N (3 at 2.05, 1 at 2.28 and 3 at 2.60 Å) and 12 Zr (9 at 3.43 and 3 at 3.45 Å)", "N1": "4 Zr (3 at 2.05 and 1 at 2.28 Å)", "N2": "6 Zr (3 at 2.29 and 3 at 2.60 Å)"}, "lowest_mixture_of_other_formulas": [{"formula": "Zr4N5", "space_group": "C2/m", "share_of_atoms": 0.964, "formation_energy_eV_per_atom": -1.844, "structure_is_from": "OQMD"}, {"formula": "N2", "space_group": "Pa-3", "share_of_atoms": 0.036, "formation_energy_eV_per_atom": -0.016, "structure_is_from": "the Materials Project"}], "energy_above_that_mixture_meV_per_atom": 24}, "measured": ["Measured on Zr3N4 (cubic Th3P4 type, I-43d): band gap 1.6 eV (direct; spectroscopy combined with theory, soft X-ray spectroscopy).", "Measured on Zr3N4 (cubic (c-Zr3N4), I-43d): band gap 1.6 eV.", "Measured on Zr3N4 (phase not stated): band gap 2.2 eV (approximate value).", "Measured on Zr3N4 (cubic (c-Zr3N4), I-43d): density 7.15 g/cm³.", "Measured on Zr3N4 (phase not stated): density 5.9 g/cm³.", "Measured on Zr3N4 (I-43d): volume 10.94 Å³/atom (diffraction)."], "structure": {"cell": {"a": 3.432, "c": 25.365}, "sites": [["Zr", "3a", 0, 0, 0], ["Zr", "6c", 0, 0, 0.222], ["N", "6c", 0, 0, 0.1321], ["N", "6c", 0, 0, 0.3782]], "relaxed_in": "r²SCAN", "before_relaxation": {"source": "a calculated one from the Materials Project", "space_group": "R-3m", "cell": {"a": 3.435, "c": 25.352}, "sites": [["Zr", "3a", 0, 0, 0], ["Zr", "6c", 0, 0, 0.222], ["N", "6c", 0, 0, 0.1321], ["N", "6c", 0, 0, 0.3782]]}}, "notes_on_the_results": {"notes": ["Through its 6 N, Zr1 shares edges with 12 Zr, and corners with 6 Zr (Zr–N–Zr 169°). Through its 7 N, Zr2 shares edges with 12 Zr, and corners with 3 Zr.", "The crystal lies 51 meV per atom above another structure of this formula, one from the Materials Project in space group Pnma. That structure has a formation energy of −1.806 eV per atom and 12.4 Å³ per atom, and is listed with 28 atoms in its primitive cell. On its own mesh of k-points, that structure's gap is 1.4 eV in r²SCAN. The Materials Project or the COD lists a sample in that space group.", "No moments survive from a start with parallel spins.", "The band gap is indirect, from Γ to a point near k = (0, 0.42, 0.28). The least direct gap lies at Γ. Here k is in the reciprocal axes of the conventional cell."]}, "run_times": {"relaxation_and_ground_state": ["The learned potential PET-MAD, first guess at the structure, which DFT may not use (7 atoms): 15 s on 4 vCPUs (AMD EPYC).", "r²SCAN single point, 2 runs (7 atoms): 8 s (578 k-points) and 10 s (121 k-points, spin-polarised) on 4 vCPUs (AMD EPYC).", "r²SCAN relaxation (7 atoms, 121 k-points, 6 steps): 7 s on 4 vCPUs (AMD EPYC).", "r²SCAN single point with band energies, 3 runs (7 atoms, 121 k-points): from 5 s (bands at 12 k-points) to 6 s (bands at 30 k-points) on 4 vCPUs (AMD EPYC), summing to 17 s.", "Together these used 3.8 vCPU-minutes."]}}